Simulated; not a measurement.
{"formula": "Ba2Au3Al4Si", "space_group": "P-4m2", "property": "Mössbauer parameters", "of": {"nucleus": "197Au"}, "method": {"name": "r²SCAN", "program": "dft", "known_error": "Those of linear gold(I) were 11 to 38% too small, and those of square-planar gold(III) up to 1.9 mm/s off, most of all where the measured one is near zero."}, "notes": ["Spin–orbit coupling is left out, which can move the gradients at and beside Au. In our tests it moved some heavy elements' by next to nothing, and Bi's in Bi₂Se₃ by over half.", "The line was fitted to shifts from −1.47 to +2.45 mm/s, so one outside that range may be further off."], "caution": "Some of these results are doubtful; see the notes after them.", "structure": {"cell": {"a": 4.574, "c": 10.7}, "sites": [["Ba", "2g", 0, 0.5, 0.2463], ["Au", "1a", 0, 0, 0], ["Au", "2g", 0, 0.5, 0.6246], ["Al", "1c", 0.5, 0.5, 0.5], ["Al", "1d", 0, 0, 0.5], ["Al", "2g", 0, 0.5, 0.8739], ["Si", "1b", 0.5, 0.5, 0]], "relaxed_in": "r²SCAN", "starting_structure": "a calculated one from the Alexandria database"}, "values": {"sites": {"Au1": {"isomer_shift_mm_per_s": null, "quadrupole_splitting_mm_per_s": -0.96, "Vzz_1e21_V_per_m2": -9.05, "asymmetry": 0, "Vzz_axis": "along c"}, "Au2": {"isomer_shift_mm_per_s": null, "quadrupole_splitting_mm_per_s": -0.28, "Vzz_1e21_V_per_m2": -2.52, "asymmetry": 0.55, "Vzz_axis": "along c (towards a neighbouring Al)"}}}, "ground_state": {"method": "r²SCAN", "program": "dft", "energy_above_hull_meV_per_atom": 59, "magnetic_order": "none"}, "notes_on_the_results": {"notes": ["The parameters are for atoms at rest. Velocities are for the γ ray of 77.3 keV. The splitting has the sign of eQVzz, for the ground level's tabulated quadrupole moment Q of +547 mb (Stone, IAEA, INDC(NDS)-0833, 2021). A site's number counts its element's sites in the structure's order.", "At Au1 the isomer shift comes out as +5.03 mm/s.", "At Au2 the isomer shift comes out as +5.22 mm/s.", "At Au2, a coarser mesh of k-points changes the quadrupole splitting by 0.02 mm/s.", "By Löwdin's projections in the DFT code, Au1's d orbitals hold 9.60 electrons, and dxy + dx²−y² − (dxz + dyz)/2 − dz² is 0.00, with z along the axis of Vzz; Au2's d orbitals hold 9.56 electrons, and dxy + dx²−y² − (dxz + dyz)/2 − dz² is −0.01, with z along the axis of Vzz. These counts move charge from anions to cations, so they compare only between sites with like neighbours, and to about 0.03 electron. A positive imbalance makes Vzz more positive, but uneven p orbitals, which aren't counted, often outweigh it.", "The isomer shift is against a source in Pt, from the density at the nucleus by a straight line that is fitted to the measured shifts of 12 sites. It misses those by nearly a fifth of their range, so the shift isn't given as a value."]}, "run_times": {"this_property": ["r²SCAN single point with electric field gradients (10 atoms, 1,800 k-points): 64 s on 4 vCPUs (AMD EPYC).", "r²SCAN single point with electric field gradients on a coarser k-mesh as a check (10 atoms, 784 k-points): 58 s on 4 vCPUs (Intel Xeon).", "r²SCAN single point (10 atoms, 384 k-points): 32 s on 4 vCPUs (AMD EPYC).", "Together these used 10 vCPU-minutes."]}}